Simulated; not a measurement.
{"material": "amorphous SiO₂/largely crystalline HfO₂ with an oxide layer of 75% Rb and 25% U", "family": "dipole layers between amorphous silica and largely crystalline hafnia", "design": {"dopant": "Rb", "codopant": "U", "share": 25}, "added_cations_1e14_per_cm2": {"Rb": 5.44, "U": 1.81}, "method": "Learned potentials made this structure. NEP89 quenched the two films, and PET-MAD relaxed them, and then, with every mass set to 25 u, melted the middle of the stack at 5000 K, held it at 3200 K for 4.5 ps, cooled it to 1400 K in 9 ps and then to 100 K, and relaxed it. r²SCAN at 500 eV (PAW, Γ point, dipole correction) then relaxed it for up to 12 steps, towards 0.12 eV/Å. Atoms tagged 0 stayed where the potentials put them, and those tagged 2 moved as one body. The undoped stacks' and crystalline oxides' values were calculated beforehand in the DFT code, with the same PAW files. A threshold shift is the vacuum step of a blank, which is the same stack with a layer of HfO₂, less this stack's.", "check_against_measurements": "This method missed its check: for six elements, differences between mean shifts were 0.32 V off, where 0.25 was allowed and predicting no change gives 0.44. That supports a large change's direction, and not its size. The other quantities are unchecked. No measured shift was compared for Rb. No measured shift was compared for U.", "limits": "There is no silicon channel, gate metal or fixed charge, and the layer was put at the interface by hand. The potentials have no explicit long-range electrostatics. PET-MAD's energies favour large dipoles more than r²SCAN's do, so it probably exaggerates differences between layers. The slab's free faces can set its gap. The melt's height is fixed by an assumed volume for each oxide, which the added thickness mostly repeats.", "note": "This is one small glass. Its step scatters from glass to glass by 0.6 to 1.2 V, depending on the layer, so only the mean of many is a prediction. A state's shares are as the DFT code divides it among the atoms, and another division would give other shares.", "zero_of_the_shifts": "The blank only adds HfO₂ to HfO₂, which should shift nothing, yet its vacuum step lies 0.26 ± 0.05 V from that of the stack with no layer, for an unknown cause. So the zero of these shifts is unsure by about that much, and those from the blank were mostly more negative than the measured ones.", "threshold_shift_of_all_cells_V": {"mean": -1.321, "standard_error": 0.109, "cells": 113, "mean_from_the_stack_with_no_layer": -1.048}, "r2SCAN": {"vacuum_step_hafnia_less_silica_eV": -1.88, "slab_gap_eV": 1.113, "highest_filled_state_shares": {"O": 0.94, "Si": 0.05, "Hf": 0.0, "Rb": 0.01, "U": 0.0}, "lowest_empty_state_shares": {"O": 0.08, "Si": 0.0, "Hf": 0.0, "Rb": 0.0, "U": 0.91}, "threshold_shift_V": 0.22, "largest_force_left_eV_per_angstrom": 0.076, "dopants": {"Rb": {"effective_coordination_number": 5.91, "oxygen_bond_angstrom": 2.952, "share_of_its_oxygens_on_Si": 0.56, "share_of_its_oxygens_on_Hf": 0.31}, "U": {"effective_coordination_number": 3.48, "oxygen_bond_angstrom": 1.927, "share_of_its_oxygens_on_Si": 0.11, "share_of_its_oxygens_on_Hf": 0.44}}, "Si_O_Si_bridges": 46, "oxygens_on_one_Si": 4, "O_O_bonds": 0}, "structure_from_the_learned_potentials": {"cell_angstrom": [10.5, 10.5, 30.0], "elements": "O O O O O O Si O O O O Si O Si O O O O O O Si Si O O O Si O O Si Si O O Si O O O Si Si O O O Si O Si O Si O O O O O Si Si Si O O Si Si O Si O Si O Si O O O Si O O O Si O Hf Hf O O Hf O Hf Hf O O Hf O O Hf O O O O O Hf Hf Hf O O O O O O Hf O Hf O O O Hf O Hf O Hf Hf Hf O O Hf O O O O O O Hf O O O O O O O O Hf O O O Hf Hf O O Hf Hf O O Rb O O Rb O Rb O Rb U Rb O U O O O Rb O", "tags": "01110010100100101010101110010100001011001011010001100111001001001101110112221122112222222111111122212222122211122111112121111222112112212122211111111111111111111", "positions_angstrom": [[5.513, 0.102, 5.665], [9.698, 0.92, 10.065], [10.455, 6.267, 12.28], [6.282, 7.05, 10.362], [1.048, 9.253, 6.429], [4.401, 6.578, 8.554], [4.305, 3.477, 9.783], [0.268, 1.223, 5.624], [5.624, 0.804, 12.642], [9.171, 1.807, 7.61], [7.974, 6.078, 5.496], [4.432, 1.872, 12.319], [6.774, 4.021, 6.474], [9.333, 6.546, 8.238], [8.128, 0.16, 12.32], [2.059, 8.61, 8.742], [9.757, 8.739, 11.437], [5.366, 3.629, 8.556], [9.368, 6.625, 9.852], [2.837, 3.448, 9.116], [5.118, 7.685, 9.464], [8.251, 4.642, 6.275], [4.584, 4.7, 10.795], [8.053, 6.868, 12.204], [7.036, 1.91, 18.568], [6.03, 10.327, 8.679], [4.247, 4.987, 6.511], [6.436, 0.06, 10.23], [10.263, 1.562, 8.763], [2.464, 8.64, 10.294], [8.074, 7.434, 7.683], [4.642, 2.486, 6.257], [9.298, 1.867, 5.99], [9.106, 3.44, 5.553], [0.384, 0.425, 12.684], [2.879, 0.58, 6.164], [6.623, 10.31, 11.836], [1.55, 6.009, 11.92], [4.71, 0.629, 8.139], [7.489, 8.835, 5.569], [3.032, 1.141, 12.768], [4.408, 0.924, 6.549], [1.872, 7.41, 11.114], [1.707, 0.842, 11.818], [7.22, 0.104, 7.626], [5.488, 4.547, 12.17], [5.75, 8.758, 8.442], [9.016, 5.047, 7.664], [2.831, 7.26, 6.608], [1.53, 2.266, 11.111], [2.095, 10.073, 10.91], [1.318, 0.357, 6.545], [1.547, 7.996, 7.335], [1.475, 3.452, 10.011], [2.436, 5.722, 13.164], [1.4, 4.849, 10.773], [7.268, 7.373, 6.25], [4.265, 6.544, 6.932], [6.235, 8.78, 12.332], [5.257, 3.793, 6.943], [1.049, 0.831, 8.082], [6.507, 7.196, 11.963], [5.643, 7.14, 6.289], [7.098, 10.354, 6.014], [4.499, 2.13, 10.695], [4.082, 8.478, 10.421], [0.276, 7.023, 7.618], [9.574, 9.921, 12.547], [5.509, 6.143, 12.716], [0.242, 3.155, 9.042], [8.124, 0.929, 5.352], [9.434, 7.15, 11.404], [0.344, 10.238, 18.988], [0.428, 1.906, 24.217], [0.429, 7.16, 24.215], [5.681, 3.059, 24.639], [0.613, 4.642, 18.899], [5.788, 3.426, 18.779], [9.182, 8.31, 24.64], [9.179, 9.745, 23.112], [0.291, 0.924, 20.604], [3.605, 7.663, 19.536], [2.173, 8.308, 24.642], [7.428, 7.162, 24.22], [7.428, 0.656, 22.631], [3.928, 0.656, 22.629], [2.179, 4.494, 23.119], [5.679, 8.31, 24.648], [9.179, 5.868, 24.589], [5.559, 10.001, 20.97], [4.063, 2.186, 18.761], [7.303, 4.92, 18.765], [7.45, 5.79, 20.553], [4.046, 0.978, 20.53], [9.307, 8.82, 19.159], [9.166, 4.748, 21.047], [7.432, 3.382, 22.824], [3.928, 5.907, 22.634], [0.432, 5.899, 22.636], [6.007, 7.448, 17.813], [0.43, 3.373, 22.826], [3.928, 7.158, 24.22], [5.676, 0.618, 24.586], [2.177, 9.743, 23.11], [6.444, 6.966, 15.24], [0.428, 8.623, 22.817], [2.181, 5.866, 24.59], [5.68, 4.499, 23.114], [8.316, 4.899, 15.989], [2.29, 3.557, 19.008], [8.885, 7.06, 19.988], [5.678, 9.747, 23.116], [9.182, 4.497, 23.118], [7.41, 0.931, 20.324], [5.676, 4.66, 20.92], [2.198, 5.052, 20.942], [5.541, 8.684, 19.344], [9.177, 1.941, 20.298], [2.176, 3.055, 24.647], [2.238, 10.008, 20.918], [3.929, 3.381, 22.829], [2.119, 9.676, 17.167], [5.893, 7.18, 20.6], [4.082, 5.961, 20.524], [4.633, 3.347, 13.014], [9.177, 0.616, 24.584], [3.929, 8.63, 22.831], [0.428, 0.649, 22.632], [3.913, 4.765, 18.943], [9.225, 9.939, 20.994], [7.427, 5.908, 22.636], [4.312, 0.956, 15.804], [2.136, 9.021, 19.133], [9.179, 3.058, 24.644], [5.677, 5.868, 24.588], [7.387, 9.662, 19.107], [7.429, 1.912, 24.213], [0.266, 5.84, 20.398], [7.428, 8.63, 22.829], [2.177, 0.613, 24.582], [3.928, 1.908, 24.215], [3.215, 0.95, 17.256], [2.033, 2.078, 20.378], [0.755, 7.643, 19.536], [7.888, 3.149, 9.775], [9.486, 9.259, 14.029], [1.056, 7.781, 15.385], [6.898, 10.348, 15.744], [5.682, 4.193, 16.938], [9.189, 4.022, 13.412], [6.955, 4.04, 12.015], [3.275, 4.165, 15.234], [0.225, 9.323, 15.789], [9.441, 2.881, 17.511], [1.941, 2.545, 17.328], [6.964, 5.963, 16.741], [4.042, 10.16, 18.864], [5.714, 2.042, 20.726], [9.298, 8.493, 17.206], [3.76, 8.042, 13.986], [10.108, 0.507, 16.069]]}, "structure_after_r2SCAN": {"cell_angstrom": [10.5, 10.5, 30.0], "elements": "O O O O O O Si O O O O Si O Si O O O O O O Si Si O O O Si O O Si Si O O Si O O O Si Si O O O Si O Si O Si O O O O O Si Si Si O O Si Si O Si O Si O Si O O O Si O O O Si O Hf Hf O O Hf O Hf Hf O O Hf O O Hf O O O O O Hf Hf Hf O O O O O O Hf O Hf O O O Hf O Hf O Hf Hf Hf O O Hf O O O O O O Hf O O O O O O O O Hf O O O Hf Hf O O Hf Hf O O Rb O O Rb O Rb O Rb U Rb O U O O O Rb O", "tags": "01110010100100101010101110010100001011001011010001100111001001001101110112221122112222222111111122212222122211122111112121111222112112212122211111111111111111111", "positions_angstrom": [[5.513, 0.102, 5.665], [9.734, 0.924, 10.079], [10.414, 6.301, 12.23], [6.242, 7.077, 10.39], [1.048, 9.253, 6.429], [4.401, 6.578, 8.554], [4.304, 3.499, 9.779], [0.268, 1.223, 5.624], [5.594, 0.849, 12.664], [9.171, 1.807, 7.61], [7.974, 6.078, 5.496], [4.405, 1.924, 12.32], [6.774, 4.021, 6.474], [9.333, 6.546, 8.238], [8.09, 0.243, 12.284], [2.059, 8.61, 8.742], [9.695, 8.791, 11.433], [5.366, 3.629, 8.556], [9.325, 6.659, 9.851], [2.837, 3.448, 9.116], [5.093, 7.702, 9.463], [8.251, 4.642, 6.275], [4.58, 4.728, 10.79], [8.016, 6.927, 12.228], [6.766, 2.685, 18.707], [6.03, 10.327, 8.679], [4.247, 4.987, 6.511], [6.408, 0.089, 10.231], [10.263, 1.562, 8.763], [2.449, 8.735, 10.284], [8.074, 7.434, 7.683], [4.642, 2.486, 6.257], [9.298, 1.867, 5.99], [9.106, 3.44, 5.553], [0.386, 0.466, 12.649], [2.879, 0.58, 6.164], [6.587, 10.358, 11.833], [1.506, 6.09, 11.835], [4.71, 0.629, 8.139], [7.489, 8.835, 5.569], [3.006, 1.185, 12.747], [4.408, 0.924, 6.549], [1.815, 7.576, 11.183], [1.681, 0.942, 11.772], [7.22, 0.104, 7.626], [5.469, 4.591, 12.174], [5.75, 8.758, 8.442], [9.016, 5.047, 7.664], [2.831, 7.26, 6.608], [1.508, 2.423, 11.174], [2.106, 10.21, 10.821], [1.318, 0.357, 6.545], [1.547, 7.996, 7.335], [1.462, 3.532, 9.985], [2.39, 5.759, 13.069], [1.396, 5.006, 10.61], [7.268, 7.373, 6.25], [4.265, 6.544, 6.932], [6.201, 8.835, 12.335], [5.257, 3.793, 6.943], [1.049, 0.831, 8.082], [6.462, 7.246, 11.985], [5.643, 7.14, 6.289], [7.098, 10.354, 6.014], [4.499, 2.161, 10.701], [4.059, 8.512, 10.416], [0.276, 7.023, 7.618], [9.54, 10.013, 12.5], [5.478, 6.182, 12.745], [0.238, 3.158, 9.036], [8.124, 0.929, 5.352], [9.379, 7.203, 11.39], [0.047, 10.981, 19.068], [0.142, 2.672, 24.31], [0.142, 7.927, 24.309], [5.394, 3.825, 24.732], [0.32, 5.376, 18.985], [5.51, 4.194, 18.912], [8.896, 9.077, 24.733], [8.893, 10.512, 23.205], [0.008, 1.662, 20.694], [3.328, 8.416, 19.624], [1.887, 9.075, 24.735], [7.142, 7.928, 24.314], [7.141, 1.423, 22.724], [3.641, 1.423, 22.722], [1.892, 5.261, 23.212], [5.392, 9.076, 24.741], [8.892, 6.634, 24.682], [5.275, 10.752, 21.056], [3.794, 2.938, 18.857], [7.032, 5.696, 18.859], [7.18, 6.554, 20.653], [3.767, 1.73, 20.625], [9.02, 9.564, 19.247], [8.884, 5.506, 21.144], [7.145, 4.149, 22.917], [3.642, 6.674, 22.727], [0.145, 6.666, 22.729], [5.761, 8.297, 17.828], [0.144, 4.14, 22.92], [3.641, 7.925, 24.313], [5.389, 1.385, 24.679], [1.891, 10.51, 23.204], [6.08, 7.498, 15.285], [0.142, 9.39, 22.91], [1.895, 6.632, 24.683], [5.394, 5.265, 23.208], [8.056, 5.609, 16.068], [2.004, 4.299, 19.061], [8.61, 7.816, 20.098], [5.392, 10.513, 23.209], [8.896, 5.263, 23.211], [7.126, 1.678, 20.428], [5.398, 5.416, 21.004], [1.91, 5.809, 21.038], [5.264, 9.429, 19.399], [8.9, 2.683, 20.41], [1.89, 3.822, 24.74], [1.947, 10.755, 21.008], [3.642, 4.148, 22.923], [1.82, 10.42, 17.251], [5.617, 7.93, 20.65], [3.793, 6.717, 20.607], [4.612, 3.393, 13.015], [8.891, 1.382, 24.677], [3.643, 9.396, 22.924], [0.141, 1.416, 22.725], [3.622, 5.518, 19.041], [8.947, 10.684, 21.095], [7.141, 6.675, 22.729], [4.078, 1.684, 15.925], [1.849, 9.765, 19.223], [8.892, 3.824, 24.737], [5.39, 6.634, 24.682], [7.121, 10.423, 19.205], [7.142, 2.679, 24.306], [-0.014, 6.581, 20.479], [7.141, 9.397, 22.922], [1.891, 1.38, 24.676], [3.641, 2.675, 24.308], [2.957, 1.668, 17.355], [1.739, 2.827, 20.445], [0.479, 8.39, 19.634], [7.895, 3.146, 9.846], [9.449, 9.414, 14.014], [0.893, 8.29, 15.69], [6.529, 10.733, 15.644], [5.419, 4.98, 17.074], [8.992, 4.429, 13.694], [6.944, 4.1, 12.057], [3.348, 4.501, 15.199], [-0.014, 9.832, 15.85], [9.176, 3.501, 17.552], [1.684, 3.272, 17.391], [6.731, 6.687, 16.846], [3.755, 10.908, 18.954], [5.424, 2.792, 20.849], [9.031, 9.11, 17.314], [3.53, 8.147, 13.847], [9.724, 0.987, 15.921]]}, "run_times": ["melt and quench of 2 cells with the learned potential PET-MAD, 64 runs (161 atoms): 2,244 to 7,553 s each on 4 vCPUs (AMD EPYC, Intel Xeon).", "r²SCAN relaxation, 122 runs (161 atoms): 326 to 2,683 s each on 16 vCPUs (AMD EPYC, Intel Xeon).", "HSE06 single point, 2 runs (161 atoms): 611 to 837 s each on 16 vCPUs (AMD EPYC)."]}